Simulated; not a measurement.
{"formula": "Cu2CdGeTe2S2", "space_group": "C2", "property": "point defect", "of": {"defect": "interstitial H"}, "method": {"name": "r²SCAN supercell at one k-point, searched from several starting structures in PBEsol, corrected for its size, and set against HSE06's band edges", "program": "VASP 6.6.1, with our DFT code for the band edges and the permittivity, and pydefect 0.10.1 for the correction", "known_error": "Hydrogen's levels were 0.07 eV from measured ones on average in eight semiconductors; formation energies were 0.5 eV off for Schottky and Frenkel pairs, nearly all in halides, and a like calculation of neutral oxygen vacancies was 0.8 eV off."}, "notes": ["H₂ is taken as no richer than at 1000 K and 1 bar, and all else is at 0 K. Steam and hydrogen's other gaseous compounds are counted only as solids at 0 K, so in a crystal that hydrogen reduces easily the true formation energy is higher.", "Only its likeliest places were calculated, so a lower one may have been missed. Only the nearest neighbours are listed, so longer bonds may be left out.", "The remaining notes are on the crystal's structure and ground state.", "r²SCAN puts Cu's and Ag's filled d levels too high, so such a compound's gap is typically 0.6 to 1.1 eV too narrow, and can close."], "caution": "Some of these results are doubtful; see the notes after them.", "values": {"host_band_gap_eV": 1.04, "stable_charges": [1, 0], "transition_levels": [{"charges": "+1/0", "above_valence_band_eV": 0.91, "below_conduction_band_eV": 0.13}], "formation_energy_with_fermi_level_at_valence_band_top_eV": {"+1": 1.01, "0": 1.92, "-1": 2.99}, "formation_energy_with_fermi_level_in_mid_gap_eV": 1.53, "growth_for_these_energies": {"favours_the_defect": "most", "chemical_potentials_from_elements_at_0_K_eV": {"H": -0.71}, "in_equilibrium_with": ["H₂ gas at 1000 K and 1 bar"]}, "unpaired_electrons": {"+1": 0, "0": 1}}, "structure": {"cell": {"a": 12.505, "b": 5.831, "c": 5.839, "beta": 116.08}, "sites": [["Cu", "4c", 0.2502, 0, 0.3031], ["Cd", "2a", 0, 0.479, 0], ["Ge", "2b", 0, 0.0397, 0.5], ["Te", "4c", 0.142, 0.7794, 0.8721], ["S", "4c", 0.1306, 0.2427, 0.3984]], "relaxed_in": "r²SCAN", "starting_structure": "a calculated one from the Open Quantum Materials Database"}, "ground_state": {"method": "r²SCAN", "program": "our DFT code", "energy_above_hull_meV_per_atom": 41, "magnetic_order": "none"}, "notes_on_the_results": {"notes": ["Charges from +1 to −1 were calculated, in a supercell of 48 atoms whose images lie 10.8 Å apart. There, at one mean-value k-point, away from Γ, VASP relaxed twelve defect structures with PBEsol, and then, with r²SCAN, the best at each charge that the defect held. A relaxation stops, often at its first step in the second functional, once it is predicted to gain under 4 meV more in the first or 8 meV in the second, and that gain is counted. One that runs out of steps may have up to 50 meV left. The size correction (after Kumagai and Oba) uses a static permittivity of 12.1 to 13.6 by axis, from our DFT code's perturbation theory with r²SCAN. That functional gives this crystal a direct gap of only 0.41 eV, so the permittivity is a rough one, from a coarse k-mesh that avoids the points of high symmetry.", "Aligned by the mean electrostatic potential, HSE06's valence-band top lies 0.51 eV below r²SCAN's, and its conduction-band bottom 0.12 eV above r²SCAN's, whose gap is 0.41 eV with the supercell's settings. These values leave out spin–orbit coupling, which narrows the ground state's gap by 0.05 eV. Unless it is said below, a deep level stays put while those edges move, so its depth changes by that edge's shift.", "No negative state was found to be stable in the gap (though the crossing (0/−1) lies only 0.03 eV inside the conduction band).", "At a charge of +1, it has 1 S at 1.39 Å, and one Cu atom has moved 0.8 Å away from it. At a charge of 0, with one unpaired electron and 50% of the atoms' spin on two Cu, it has 2 Cu at 1.63 Å, and one Cu atom has moved 0.8 Å towards it."]}, "run_times": {"this_property": ["Our DFT code, r²SCAN single point (8 atoms, 48 k-points): 9 s on 4 vCPUs (AMD EPYC).", "Our DFT code, HSE06 single point with band energies (8 atoms, 75 k-points, bands at 1 k-point): 76 s on 16 vCPUs (AMD EPYC).", "Our DFT code, r²SCAN single point with band energies (8 atoms, 5×5×5 k-mesh, bands at 4 k-points): 16 s on 4 vCPUs (AMD EPYC).", "Our DFT code, r²SCAN DFPT permittivity and Born charges with their ground state (8 atoms, 48 k-points): 2.9 min on 16 vCPUs (AMD EPYC).", "Our DFT code, r²SCAN DFPT Γ-point phonons with their ground state (8 atoms, 48 k-points): 14 min on 16 vCPUs (AMD EPYC).", "pydefect, finite-size charge corrections, 12 runs: 2 to 3 s each on 4 vCPUs (AMD EPYC), summing to 27 s.", "Its runs, timed or not, include those on the perfect crystal, and any on an element, but not those behind its hull of competing phases."]}}